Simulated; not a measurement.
{"formula": "DyCuGe", "space_group": "P6_3mc", "property": "sound speeds, the Debye temperature, and rough estimates of the thermal conductivity", "method": {"name": "Christoffel's equation for sound, starting from the crystal as relaxed in BEEF-vdW", "program": "VASP 6.6.1", "run_in": "BEEF-vdW", "by_quantity": ["Debye temperature, longitudinal speed of sound, transverse speed of sound: BEEF-vdW, from the elastic constants"], "in_general": "The elastic constants, from strained cells in the ground state's own method, give the speeds and the Debye temperature. Cahill's model gives the conductivity of a glass, and Slack's formula a rough one for the crystal, with no scattering calculated and the anharmonicity guessed from Poisson's ratio. In our test on 51 measured crystals, with r²SCAN's elastic constants, Slack's was typically off by a factor of 2.6, either way. The ground state's own program gives the stresses. Our own scripts fit the elastic constants to them, and apply the published formulas.", "caveats": ["Our PAW files hold the 4f electrons of Dy in the core, as those of a trivalent ion, so its 4f moments and levels are left out unless a method treats that shell by name."]}, "structure": {"cell": {"a": 4.288, "c": 7.235}, "sites": [["Dy", "2a", 0, 0, 0], ["Cu", "2b", "1/3", "2/3", 0.2201], ["Ge", "2b", "1/3", "2/3", 0.774]], "relaxed_in": "BEEF-vdW", "starting_structure": "a calculated one from the Materials Project"}, "values": {"longitudinal_sound_speed_of_a_polycrystal_in_km/s": 4.34, "shear_sound_speed_of_a_polycrystal_in_km/s": 2.55, "Debye_mean_of_the_sound_speeds_in_km/s": 2.81, "highest_sound_speed_in_any_direction_in_km/s": 4.6, "lowest_sound_speed_in_any_direction_in_km/s": 2.08, "acoustic_impedance_of_a_polycrystal_in_MRayl": 37.4, "Debye_temperature_from_the_elastic_constants_in_K": 312, "least_lattice_thermal_conductivity_at_300_K_by_Cahill's_model_in_W/(m_K)": 0.69, "lattice_thermal_conductivity_at_300_K_by_Slack's_formula_in_W/(m_K)": null}, "notes_on_the_results": {"notes": ["Sound, from the elastic constants by VASP's BEEF-vdW: in a polycrystal 4.34 km/s lengthwise and 2.55 in shear, from a bulk modulus of 87.6 GPa, a shear modulus of 56.2 GPa and a density of 8.61 g/cm³. Its acoustic impedance is 37.4 MRayl.", "The three waves' speeds in km/s are 4.56, 2.83 and 2.65 along a; 3.46, 2.83 and 2.83 along c. Over all directions they range from 2.08 to 4.60.", "Debye temperature: 312 K, from a mean speed of 2.81 km/s, which is over the single crystal's directions and weights the slowest waves most.", "Cahill's model gives 0.69 W/(m K) at 300 K for the conductivity that its lattice would have as a glass, which is roughly the least that it could have.", "In BEEF-vdW it is a metal, whose electrons carry and scatter heat, so Slack's estimate is left out."]}, "run_times": {"this_calculation": ["The learned potential PET-OMat, finite-difference Hessian to precondition DFT's relaxation, 4 runs (6 atoms): 10 to 12 s each on 4 vCPUs (Intel Xeon), summing to 44 s.", "VASP, BEEF-vdW relaxation in a fixed cell for the elastic constants, 4 runs (6 atoms, 2,560 k-points): from 7.1 min (4 steps) to 30 min (3 steps) on 16 vCPUs, summing to 68 min.", "Together these used 18 vCPU-hours."]}}